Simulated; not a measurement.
{"formula": "AlV4S8", "space_group": "F-43m", "property": "relaxed structure and ground state", "method": {"name": "MS2", "program": "VASP 6.6.1", "in_general": "The crystal is relaxed with density functional theory in VASP, a plane-wave PAW code, using MS2, a meta-GGA functional, with spin. DFT starts from a learned potential's guess (PET-MAD or PET-OMat) where that lies near the starting structure, and from the starting structure too where the guess goes far. A few collinear magnetic orders are tried wherever a moment survives, and the relaxation keeps the starting symmetry unless such an order lowers it. All this is at 0 K, for perfectly ordered crystals, without zero-point energy, spin–orbit coupling, a Hubbard U or long-range dispersion forces. VASP gives the energies, forces and stresses, and our own optimiser moves the atoms and the cell, with the stress corrected for the finite cutoff. In our tests, runs on one structure settled in states up to 0.17 eV per atom apart, and volumes were up to 8% too small."}, "caution": "Some of these results are doubtful; see the notes after them.", "structure": {"cell": {"a": 9.811}, "sites": [["Al", "4a", 0, 0, 0], ["V", "16e", 0.3892, 0.3892, 0.3892], ["S", "16e", 0.1337, 0.1337, 0.1337], ["S", "16e", 0.6255, 0.6255, 0.6255]], "relaxed_in": "MS2", "starting_structure": "a calculated one from the Materials Project", "before_relaxation": {"space_group": "F-43m", "cell": {"a": 9.713}, "sites": [["Al", "4a", 0, 0, 0], ["V", "16e", 0.3944, 0.3944, 0.3944], ["S", "16e", 0.1354, 0.1354, 0.1354], ["S", "16e", 0.6293, 0.6293, 0.6293]]}}, "values": {"volume_Å3_per_atom": 18.16, "density_g_per_cm3": 3.43, "formation_energy_eV_per_atom": -1.155, "band_gap_eV": 0.23, "least_direct_gap_eV": 0.3, "magnetic_order": "ferromagnetic", "net_spin_moment_μB_per_formula_unit": 7.0, "largest_atomic_spin_moment_μB": 1.52}, "notes_on_the_results": {"notes": ["Relaxed AlV₄S₈: space group F-43m, 13 atoms in the primitive cell, 18.16 Å³ per atom, 3.43 g/cm³", "Neighbours: Al has 4 S at 2.27 Å [AlS₄ tetrahedron]. V has 6 S (3 at 2.33 and 3 at 2.53 Å) and 3 V at 3.08 Å [VS₆ octahedron, angles 79 to 97°]. S1 has 1 Al at 2.27 Å and 3 V at 2.53 Å. S2 has 3 V at 2.33 Å.", "Formation energy: −1.155 eV per atom, from fcc Al (space group Fm-3m), bcc V (space group Im-3m) and orthorhombic S₈ (space group Fddd).", "Magnetism: ferromagnetic, with a net moment of 7.00 μB per formula unit (μ₀M = 0.346 T). The moments within atomic spheres, whose radii are about 0.4 of each atom's shortest bond and so grow with it, are V 1.52, S1 −0.04, S2 −0.08 μB.", "This is the lowest state found from six collinear starts. On the structure to which parallel spins first relaxed, rougher runs with fewer k-points give the states these energies in meV per V, by the share of V–V pairs that are opposed: parallel (1.1 μB on V), 0; none at 2.98 Å, 2/3 at 3.89 Å and 2/3 at 5.97 Å (1.1 μB on V), +9.9; 2/3 at 2.98 Å, 2/3 at 3.89 Å and 1/3 at 5.97 Å (1.2 μB on V), +24; 2/3 at 2.98 Å, none at 3.89 Å and 2/3 at 5.97 Å (1.2 μB on V), +24. With each relaxed and with the full k-points, the best other state lies 36 meV per V higher. The list leaves out further states, from +29 up.", "Parallel spins gain 39 meV per V by a distortion that changes the crystal's symmetry, to which an opposed order led.", "That distortion strains the crystal by up to 0.8% and shifts atoms by up to 0.06 Å, which is averaged out in the structure above. Before that averaging, V has 6 S at 2.31 to 2.54 Å.", "Another order, which lay 9.9 meV per V above parallel spins in the rougher runs, has no final run on this state's structure. So their lead may be smaller, and none is counted.", "Band gap (MS2): 0.23 eV, from the top of the valence bands at X in the majority spin to the bottom of the conduction bands at Γ in the other. The least direct gap within one spin is 0.30 eV, at W."], "on_the_method": {"caveats": ["Another order, which lay 9.9 meV per V above parallel spins in the rougher runs, has no final run on this state's structure. So their lead may be smaller, and none is counted."]}}, "run_times": {"this_calculation": ["VASP, MS2 single point, 4 runs (13 atoms, light settings): from 3.2 min (5×5×5 k-mesh) to 17 min (5×5×5 k-mesh, spin-polarised) on 4 vCPUs, summing to 34 min.", "VASP, MS2 single point, 11 runs (spin-polarised): from 4.2 min (13 atoms, 5×5×5 k-mesh, light settings) to 50 min (26 atoms, 108 k-points) on 16 vCPUs, summing to 3.9 h.", "The learned potential PET-OMat, finite-difference Hessian to precondition DFT's relaxation, 8 runs: from 9 s to 16 s (both of those: 26 atoms) on 4 vCPUs, summing to 90 s.", "VASP, MS2 relaxation, 5 runs (spin-polarised): from 15 min (13 atoms, 6×6×6 k-mesh, 3 steps) to 2.3 h (13 atoms, 5×5×5 k-mesh, 7 steps) on 16 vCPUs, summing to 4.8 h.", "VASP, MS2 relaxation, 3 runs (26 atoms, spin-polarised): from 30 min (54 k-points, 3 steps) to 53 min (75 k-points, 5 steps) on 32 vCPUs (AMD EPYC), summing to 2.1 h.", "VASP, MS2 single point with band energies (13 atoms, 5×5×5 k-mesh, bands at 116 k-points, spin-polarised): 24 min on 16 vCPUs (AMD EPYC).", "Together these used 217 vCPU-hours."]}}